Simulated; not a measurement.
{"formula": "C4H4O4", "space_group": "Pc", "property": "lattice thermal conductivity", "of": {"temperature_K": 300}, "method": {"name": "the phonons' Boltzmann equation with three-phonon, four-phonon and isotope scattering, and wave-like tunnelling between branches, on forces from r²SCAN+rVV10", "program": "The DFT code, phono3py 4.13 and FourPhonon 1.3, with our own scripts for the force constants", "known_error": "In our tests near 300 K, some in PBEsol, crystals that were too anharmonic for this method or had imaginary modes came out at 0.3 to 4 times the measured value."}, "notes": ["An element's sites are numbered in the order in which the structure lists them.", "Wavevectors q are in the reciprocal axes of the conventional cell.", "The remaining notes are on the crystal's structure and ground state.", "In a crystal of molecules, the gap in r²SCAN+rVV10 was typically 35 to 45% narrower than by G₀W₀ in our tests."], "caution": "Some of these results are doubtful; see the notes after them.", "structure": {"cell": {"a": 3.523, "b": 7.389, "c": 8.367, "beta": 99.68}, "sites": [["C", "2a", 0, 0.0276, 0], ["C", "2a", 0.0904, 0.3648, 0.0477], ["C", "2a", 0.1579, 0.1909, 0.0888], ["C", "2a", 0.8434, 0.4484, 0.906], ["H", "2a", 0.0116, 0.231, 0.5074], ["H", "2a", 0.2376, 0.4655, 0.1301], ["H", "2a", 0.3534, 0.1634, 0.201], ["H", "2a", 0.6974, 0.2139, 0.8119], ["O", "2a", 0.1319, 0.1222, 0.5711], ["O", "2a", 0.6625, 0.35, 0.7875], ["O", "2a", 0.7658, 0.0291, 0.8719], ["O", "2a", 0.8057, 0.3857, 0.3991]], "relaxed_in": "r²SCAN+rVV10", "starting_structure": "a measured one from the Crystallography Open Database"}, "values": {"conductivity_W_per_m_K": null}, "ground_state": {"method": "r²SCAN+rVV10", "program": "dft", "energy_above_hull_meV_per_atom": 174, "magnetic_order": "none"}, "notes_on_the_results": {"notes": ["The conductivity isn't settled, since the calculation gives its phonons a mean width of 27.6% of their frequencies, counting none as over 100%, which is too wide for the method, whose limit is 8%. That width may be the method's error, since the crystal has stiff bonds, with phonons up to 3172 cm⁻¹, and where such bonds swing, as in a molecular ion, this method can overstate four-phonon scattering. Without four-phonon scattering, whose calculated rates are unsure once they are so high, the mean width would be 3.4%. The fitted force constants give no imaginary phonon.", "Much of the heat would pass by tunnelling between modes, which this method overestimates in a crystal of weakly bound layers, chains or molecules. The solution itself came to 1.15 W/(m K), as a mean over directions. That and the figures below may be far off, and count as no values. In our tests, crystals that were too anharmonic mostly came out at 0.4 to 0.9 times their measured conductivities, but CuI at 4 times. The force constants were fitted to the forces in 142 randomly displaced supercells, with Born charges found by perturbation theory with r²SCAN.", "By direction, the solution came to 0.55 W/(m K) along a, 1.75 along b and 0.96 along c, and its principal values are 0.28, 1.42 and 1.75. The lowest lies 29° from a. The lowest isn't settled, since much of it is tunnelling between modes, which this method overestimates across weakly bound layers or chains. The middle principal value, 1.42, may be too high, since 70% of it is tunnelling between modes, which this method overestimates across weakly bound chains or molecules.", "The heat capacity is 1.90 MJ/(m³ K). In displacements as large as classical thermal motion's, the cubic forces are 14% of the harmonic ones. The strongest bonds set that figure, which says little of a loosely held atom. Over all the modes, most of which carry little heat, the phonons' widths are on average 27.6% of their frequencies, and would be 3.4% without four-phonon scattering. Four-phonon collisions make 45% of the scattering of those that carry the heat.", "Half of the heat is carried by phonons below 42 cm⁻¹, and nine tenths below 345, in a spectrum that reaches 3172 and whose widest gap runs from 1740 to 2531. Half is carried by free paths of over 3.0 nm, in modes that hold 0.98% of the heat capacity. Half is carried by phonons that are faster than 2.7 km/s, and half by those that live longer than 1.3 ps. These medians follow whichever modes still carry the heat, so more scattering can raise them.", "By frequency, in steps of 50 cm⁻¹ from zero, the shares of the heat are 54, 21, 2, 10, 0, 0, 3, 0 and 6%, with 3% above 450. By branch, counted from the lowest at each wavevector, the first 6 carry 22, 27, 17, 5, 2 and 2%, and the other 66 together 26%.", "These are the 8 modes with the largest shares of the heat on this mesh of 275 wavevectors, each with its number of equivalent wavevectors, its frequency, speed and lifetime, and their joint share: branch 2 at q = (0, 0, 1/5), ×2, 24 cm⁻¹, 3.4 km/s, 7.4 ps, 5.7%; branch 3 at q = (1/11, 0, 0), ×2, 33 cm⁻¹, 4.2 km/s, 3.5 ps, 4.6%; branch 3 at q = (0, 0, 1/5), ×2, 34 cm⁻¹, 4.5 km/s, 2.8 ps, 4.0%; branch 2 at q = (1/11, 1/5, 0), ×4, 37 cm⁻¹, 2.9 km/s, 3.0 ps, 3.3%; branch 2 at q = (0, 1/5, 0), ×2, 31 cm⁻¹, 3.3 km/s, 2.9 ps, 2.6%; branch 1 at q = (0, 0, 1/5), ×2, 19 cm⁻¹, 2.8 km/s, 4.3 ps, 2.3%; branch 2 at q = (1/11, 0, 0), ×2, 21 cm⁻¹, 2.7 km/s, 4.0 ps, 2.2%; branch 2 at q = (1/11, 0, 1/5), ×2, 42 cm⁻¹, 3.0 km/s, 3.6 ps, 1.9%. The modes nearest Γ also stand for the longer waves that the mesh misses, so their shares, and those of the lowest frequencies, depend on the mesh. The four-phonon rates are sampled at random, so the lifetime and share of a mode that is scattered mostly that way can be far off.", "It would be 64% higher without four-phonon scattering, the same with one isotope of each element, and the same by relaxation times, which treat every collision as resisting the flow. Tunnelling between modes gives 70% of it, or 0.81 W/(m K), which is left out of the shares of the heat above. Our own correction for the longest sound waves, which phono3py's mesh samples poorly, gives 5% of the conductivity. In grains of 100 nm, whose walls scatter every phonon, it is 1.13 W/(m K), or 98% as much. That includes 0.81 W/(m K) of tunnelling, which was calculated again with the walls' scattering added to the modes' widths. Of the heat in those grains, tunnelling aside, half is carried below 48 cm⁻¹ and nine tenths below 348, and the lowest three branches carry 64%. Tunnelling isn't calculated again for the mean values without four-phonon scattering and with one isotope of each element, but is held at 0.81 W/(m K).", "By the fitted force constants, the lowest optical mode at Γ is 73 cm⁻¹, with 71% of its kinetic energy on O (27% on O3 and 25% on O2) and 25% on C (11% on C3); and the lowest mode of the waves that double the cell, at q = (0, 1/2, 0), is 26 cm⁻¹, with 68% of its kinetic energy on O (28% on O3 and 23% on O1) and 29% on C (16% on C1). Under 40 cm⁻¹ the fit can be off by tens of cm⁻¹, and can hide a weak instability. A mode can be low because its atoms are heavy, so these shares needn't show which atom is held most loosely.", "At 300 K its phonons are strongly damped. Heat then also shifts their frequencies, which is left out, and can change the value by a third or more. The widths and the four-phonon share may be too high, and the conductivity too low, since the crystal has stiff bonds, with phonons up to 3172 cm⁻¹, and where such bonds swing, as in a molecular ion, this method can overstate four-phonon scattering. Hydrogen's zero-point motion is large, and its effect on the force constants is left out. In our test, r²SCAN gave LiH 1.5 times its measured conductivity, and NaH 3 times a pressed pellet's.", "In its harmonic spectrum, by frozen waves, a mode at Γ or on the zone's boundary is too soft, beside the calculation's noise, to be sure of its frequency or that it's real.", "The remaining notes are on the crystal's structure and ground state.", "Its volume ends 7% smaller than in the measured structure from which it began. The calculation leaves out thermal and zero-point expansion."]}, "run_times": {"this_property": ["Drawing of randomly displaced supercells: 5 s on 4 vCPUs (AMD EPYC).", "r²SCAN+rVV10 single point, 146 runs: from 4 s (96 atoms, 4 k-points) to 23 s (120 atoms, 8 k-points) on 16 vCPUs, summing to 26 min.", "r²SCAN DFPT permittivity and Born charges with their ground state (24 atoms, 40 k-points, further k-points of its own for the field's response): 11 s on 16 vCPUs (Intel Xeon).", "phono3py and FourPhonon, phonon Boltzmann transport with three-phonon scattering and randomly sampled four-phonon processes, after a fit of force constants to given forces (24 atoms, 275 three-phonon q-points): 18 min on 16 vCPUs (AMD EPYC).", "Together these used 12 vCPU-hours."]}}